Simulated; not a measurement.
{"material": "amorphous SiO₂/largely crystalline HfO₂ with an oxide layer of 75% Ta and 25% Ga", "family": "dipole layers between amorphous silica and largely crystalline hafnia", "design": {"dopant": "Ga", "codopant": "Ta", "share": 75}, "added_cations_1e14_per_cm2": {"Ga": 1.81, "Ta": 5.44}, "method": "Learned potentials made this structure. NEP89 quenched the two films, and PET-MAD relaxed them, and then, with every mass set to 25 u, melted the middle of the stack at 5000 K, held it at 3200 K for 4.5 ps, cooled it to 1400 K in 9 ps and then to 100 K, and relaxed it. r²SCAN at 500 eV (PAW, Γ point, dipole correction) then relaxed it for up to 12 steps, towards 0.12 eV/Å. Atoms tagged 0 stayed where the potentials put them, and those tagged 2 moved as one body. The undoped stacks' and crystalline oxides' values were calculated beforehand in the DFT code, with the same PAW files. A threshold shift is the vacuum step of a blank, which is the same stack with a layer of HfO₂, less this stack's.", "check_against_measurements": "This method missed its check: for six elements, differences between mean shifts were 0.32 V off, where 0.25 was allowed and predicting no change gives 0.44. That supports a large change's direction, and not its size. The other quantities are unchecked. No measured shift was compared for Ga.", "limits": "There is no silicon channel, gate metal or fixed charge, and the layer was put at the interface by hand. The potentials have no explicit long-range electrostatics. PET-MAD's energies favour large dipoles more than r²SCAN's do, so it probably exaggerates differences between layers. The slab's free faces can set its gap. The melt's height is fixed by an assumed volume for each oxide, which the added thickness mostly repeats.", "note": "This is one small glass. Its step scatters from glass to glass by 0.6 to 1.2 V, depending on the layer, so only the mean of many is a prediction. A state's shares are as the DFT code divides it among the atoms, and another division would give other shares.", "zero_of_the_shifts": "The blank only adds HfO₂ to HfO₂, which should shift nothing, yet its vacuum step lies 0.26 ± 0.05 V from that of the stack with no layer, for an unknown cause. So the zero of these shifts is unsure by about that much, and those from the blank were mostly more negative than the measured ones. This layer's mean shift is negative from the blank and positive from the stack with no layer, so the calculation doesn't show which way it moves a threshold.", "threshold_shift_of_all_cells_V": {"mean": -0.124, "standard_error": 0.075, "cells": 127, "mean_from_the_stack_with_no_layer": 0.145}, "r2SCAN": {"vacuum_step_hafnia_less_silica_eV": -1.859, "slab_gap_eV": 4.161, "highest_filled_state_shares": {"Si": 0.0, "O": 0.95, "Hf": 0.03, "Ta": 0.01, "Ga": 0.0}, "lowest_empty_state_shares": {"Si": 0.0, "O": 0.4, "Hf": 0.59, "Ta": 0.0, "Ga": 0.0}, "threshold_shift_V": 0.386, "largest_force_left_eV_per_angstrom": 0.091, "dopants": {"Ga": {"effective_coordination_number": 3.87, "oxygen_bond_angstrom": 1.835, "share_of_its_oxygens_on_Si": 0.14, "share_of_its_oxygens_on_Hf": 0.43}, "Ta": {"effective_coordination_number": 4.47, "oxygen_bond_angstrom": 1.909, "share_of_its_oxygens_on_Si": 0.19, "share_of_its_oxygens_on_Hf": 0.33}}, "Si_O_Si_bridges": 44, "oxygens_on_one_Si": 8, "O_O_bonds": 0}, "structure_from_the_learned_potentials": {"cell_angstrom": [10.5, 10.5, 30.0], "elements": "Si Si O O O O O Si O O Si O O O Si O O O Si O O Si Si O O O O Si O O O O Si O Si O Si O Si O O O O O Si O Si Si Si O O Si Si O O O O O O Si O O O O O Si O Si Si O Si O O O O Hf O Hf Hf Hf O O O O O O Hf Hf Hf O O O Hf Hf Hf O O O O O Hf O O O O Hf Hf O O Hf O Hf O O O Hf Hf O O O Hf Hf O O Hf O Hf Hf O Hf O Hf O O O O O O O O O O O O O O O Ta O Ta O Ga Ta O O O Ga O Ta O O O Ta O O Ta O O O O", "tags": "00011101010000001100100100011011000111101101111110000000010110110001011022212212211211211212211211212222111122221212121212111122212211111111222211111111111111111111111111", "positions_angstrom": [[7.484, 8.54, 6.452], [7.099, 0.85, 6.441], [1.597, 6.34, 6.11], [5.259, 0.394, 12.222], [4.932, 4.822, 12.259], [7.874, 0.851, 11.849], [4.735, 9.194, 9.119], [2.975, 8.553, 11.919], [6.748, 2.186, 5.574], [10.082, 2.001, 11.488], [2.865, 2.581, 6.577], [6.34, 3.605, 7.685], [8.898, 7.745, 6.499], [1.711, 3.65, 6.14], [1.023, 4.974, 6.751], [5.766, 0.5, 7.34], [0.773, 5.602, 13.61], [7.818, 2.43, 15.848], [5.43, 6.338, 6.216], [4.28, 2.982, 5.937], [6.095, 2.656, 11.272], [6.027, 9.98, 8.591], [9.657, 0.68, 8.271], [9.916, 4.484, 10.053], [5.428, 6.012, 7.831], [2.886, 7.628, 8.067], [1.308, 4.886, 8.353], [5.375, 5.349, 13.72], [1.076, 6.216, 10.844], [9.919, 5.189, 6.56], [6.469, 0.427, 9.804], [8.395, 9.046, 14.106], [6.574, 5.019, 8.468], [10.076, 2.051, 9.065], [5.82, 3.424, 6.144], [1.623, 3.171, 10.378], [6.406, 1.084, 11.266], [4.13, 5.957, 14.517], [0.77, 6.667, 12.38], [6.456, 7.503, 5.786], [3.464, 1.437, 10.696], [7.597, 8.603, 11.759], [7.07, 8.876, 8.0], [1.947, 7.679, 12.775], [5.417, 4.076, 10.944], [6.49, 4.908, 10.06], [8.97, 8.704, 12.592], [3.65, 0.885, 12.229], [9.344, 0.562, 11.216], [3.097, 2.569, 8.176], [2.08, 8.963, 5.98], [1.762, 10.338, 6.811], [2.645, 7.499, 6.462], [8.332, 1.097, 7.46], [2.472, 10.2, 8.255], [7.482, 9.965, 5.64], [10.321, 6.966, 8.51], [2.466, 8.663, 10.394], [4.007, 6.961, 5.773], [0.406, 5.689, 9.472], [3.113, 1.838, 13.408], [2.395, 1.121, 6.056], [9.367, 10.38, 9.688], [4.113, 3.904, 10.03], [0.201, 0.15, 7.14], [9.241, 6.435, 7.389], [7.943, 5.784, 8.08], [0.033, 2.98, 10.267], [3.154, 8.936, 8.988], [9.975, 9.903, 12.151], [3.045, 2.736, 9.783], [5.884, 4.93, 5.488], [5.559, 4.134, 22.496], [5.561, 7.635, 22.489], [8.086, 0.641, 22.69], [0.932, 6.219, 18.974], [8.084, 7.639, 22.687], [4.302, 0.634, 24.073], [6.128, 2.169, 19.246], [9.552, 4.137, 24.085], [2.832, 7.631, 22.68], [10.382, 0.367, 19.389], [2.033, 6.021, 20.827], [0.312, 0.647, 22.492], [4.393, 5.591, 19.98], [7.827, 9.39, 16.953], [4.304, 4.132, 24.078], [3.06, 4.121, 20.439], [3.459, 0.692, 20.446], [5.592, 2.386, 24.453], [6.05, 4.099, 14.489], [0.308, 4.135, 22.502], [9.552, 7.638, 24.074], [6.082, 8.303, 13.016], [3.532, 7.58, 20.471], [3.153, 2.38, 24.508], [10.396, 7.86, 19.423], [9.65, 0.651, 15.514], [0.344, 9.389, 24.436], [9.717, 7.407, 15.528], [1.721, 9.385, 22.969], [0.31, 7.633, 22.491], [2.836, 0.638, 22.682], [3.154, 9.382, 24.494], [7.002, 4.164, 19.047], [8.84, 0.748, 20.46], [6.493, 9.41, 18.664], [2.79, 9.376, 20.998], [8.403, 5.892, 24.506], [9.556, 0.638, 24.076], [5.563, 0.645, 22.494], [1.717, 2.385, 22.982], [1.013, 5.84, 16.975], [5.592, 9.386, 24.44], [9.787, 2.616, 20.406], [6.968, 5.887, 22.978], [6.091, 6.093, 18.956], [8.084, 4.138, 22.699], [7.326, 2.346, 20.932], [3.154, 5.887, 24.504], [8.771, 7.51, 20.396], [6.971, 9.389, 22.977], [2.507, 0.414, 18.716], [7.586, 0.743, 18.871], [0.775, 2.084, 18.93], [5.276, 0.296, 19.738], [4.301, 7.632, 24.068], [1.716, 5.882, 22.981], [8.405, 9.388, 24.505], [8.462, 4.127, 20.445], [0.343, 5.889, 24.452], [6.968, 2.388, 22.984], [2.456, 7.841, 18.782], [5.499, 2.545, 17.443], [4.413, 2.657, 20.183], [0.77, 2.986, 14.783], [5.277, 7.995, 19.657], [7.587, 7.524, 18.8], [0.498, 9.297, 16.901], [7.382, 5.936, 20.912], [8.405, 2.387, 24.512], [5.592, 5.886, 24.445], [0.344, 2.384, 24.455], [2.833, 4.134, 22.696], [1.739, 4.119, 19.008], [2.861, 10.028, 12.544], [5.231, 8.613, 14.833], [2.378, 2.034, 15.238], [2.921, 0.19, 15.893], [5.986, 2.637, 15.663], [5.4, 6.369, 17.185], [4.728, 10.123, 15.719], [9.244, 9.351, 15.859], [4.486, 8.015, 11.958], [6.512, 6.488, 13.483], [3.719, 3.082, 15.741], [4.447, 7.134, 15.849], [9.739, 5.513, 19.848], [9.794, 2.541, 16.064], [9.334, 4.476, 15.62], [2.931, 8.088, 16.236], [1.151, 1.857, 16.884], [0.062, 5.796, 15.384], [5.57, 1.002, 14.916], [9.8, 7.332, 12.473], [2.257, 9.364, 17.395], [9.689, 2.924, 17.872], [4.963, 9.59, 17.426], [2.011, 2.24, 20.82], [7.886, 9.361, 20.773]]}, "structure_after_r2SCAN": {"cell_angstrom": [10.5, 10.5, 30.0], "elements": "Si Si O O O O O Si O O Si O O O Si O O O Si O O Si Si O O O O Si O O O O Si O Si O Si O Si O O O O O Si O Si Si Si O O Si Si O O O O O O Si O O O O O Si O Si Si O Si O O O O Hf O Hf Hf Hf O O O O O O Hf Hf Hf O O O Hf Hf Hf O O O O O Hf O O O O Hf Hf O O Hf O Hf O O O Hf Hf O O O Hf Hf O O Hf O Hf Hf O Hf O Hf O O O O O O O O O O O O O O O Ta O Ta O Ga Ta O O O Ga O Ta O O O Ta O O Ta O O O O", "tags": "00011101010000001100100100011011000111101101111110000000010110110001011022212212211211211212211211212222111122221212121212111122212211111111222211111111111111111111111111", "positions_angstrom": [[7.484, 8.54, 6.452], [7.099, 0.85, 6.441], [1.597, 6.34, 6.11], [5.425, 0.441, 12.211], [5.093, 4.45, 12.383], [8.034, 0.779, 11.857], [4.735, 9.194, 9.119], [3.165, 8.511, 11.904], [6.748, 2.186, 5.574], [10.182, 1.985, 11.48], [2.865, 2.581, 6.577], [6.34, 3.605, 7.685], [8.898, 7.745, 6.499], [1.711, 3.65, 6.14], [1.023, 4.974, 6.751], [5.766, 0.5, 7.34], [1.138, 5.393, 13.53], [8.788, 2.265, 15.65], [5.43, 6.338, 6.216], [4.28, 2.982, 5.937], [6.342, 2.596, 11.027], [6.027, 9.98, 8.591], [9.657, 0.68, 8.271], [9.957, 4.493, 10.081], [5.428, 6.012, 7.831], [2.886, 7.628, 8.067], [1.308, 4.886, 8.353], [5.897, 4.971, 13.691], [1.242, 6.163, 10.801], [9.919, 5.189, 6.56], [6.6, 0.301, 9.818], [9.354, 9.036, 14.335], [6.574, 5.019, 8.468], [10.076, 2.051, 9.065], [5.82, 3.424, 6.144], [1.665, 3.161, 10.35], [6.587, 1.031, 11.241], [4.86, 5.659, 14.699], [1.053, 6.529, 12.385], [6.456, 7.503, 5.786], [3.507, 1.426, 10.746], [7.951, 8.631, 12.133], [7.07, 8.876, 8.0], [2.237, 7.55, 12.784], [5.523, 3.971, 10.919], [6.478, 4.966, 10.067], [9.438, 8.692, 12.759], [3.828, 0.843, 12.245], [9.498, 0.52, 11.201], [3.097, 2.569, 8.176], [2.08, 8.963, 5.98], [1.762, 10.338, 6.811], [2.645, 7.499, 6.462], [8.332, 1.097, 7.46], [2.472, 10.2, 8.255], [7.482, 9.965, 5.64], [10.321, 6.966, 8.51], [2.535, 8.667, 10.426], [4.007, 6.961, 5.773], [0.442, 5.698, 9.479], [3.465, 1.75, 13.53], [2.395, 1.121, 6.056], [9.442, 10.347, 9.671], [4.174, 3.855, 10.062], [0.201, 0.15, 7.14], [9.241, 6.435, 7.389], [7.943, 5.784, 8.08], [0.074, 2.982, 10.257], [3.154, 8.936, 8.988], [10.27, 9.898, 12.066], [3.088, 2.708, 9.791], [5.884, 4.93, 5.488], [6.499, 3.906, 22.574], [6.501, 7.406, 22.567], [9.026, 0.413, 22.768], [1.883, 6.017, 19.031], [9.024, 7.411, 22.765], [5.242, 0.406, 24.151], [7.091, 1.961, 19.258], [10.492, 3.908, 24.163], [3.772, 7.403, 22.758], [11.334, 0.147, 19.523], [2.993, 5.801, 20.909], [1.252, 0.419, 22.57], [5.357, 5.367, 20.069], [8.878, 9.158, 17.13], [5.244, 3.904, 24.157], [4.009, 3.907, 20.515], [4.458, 0.478, 20.541], [6.532, 2.158, 24.531], [6.764, 3.765, 14.322], [1.248, 3.906, 22.58], [10.492, 7.409, 24.152], [6.336, 7.907, 12.899], [4.509, 7.348, 20.565], [4.093, 2.152, 24.586], [11.335, 7.643, 19.493], [10.681, 0.519, 15.759], [1.284, 9.161, 24.514], [10.734, 7.218, 15.615], [2.661, 9.157, 23.047], [1.25, 7.405, 22.57], [3.776, 0.409, 22.761], [4.094, 9.154, 24.572], [7.947, 3.941, 19.113], [9.764, 0.525, 20.557], [7.472, 9.186, 18.738], [3.808, 9.155, 21.098], [9.343, 5.664, 24.585], [10.496, 0.41, 24.155], [6.503, 0.416, 22.572], [2.657, 2.156, 23.06], [1.962, 5.663, 17.059], [6.532, 9.157, 24.519], [10.733, 2.387, 20.559], [7.908, 5.659, 23.056], [7.045, 5.862, 19.025], [9.024, 3.91, 22.777], [8.243, 2.13, 20.999], [4.094, 5.659, 24.583], [9.722, 7.264, 20.466], [7.911, 9.161, 23.055], [3.489, 0.191, 18.836], [8.555, 0.531, 18.957], [1.705, 1.868, 19.093], [6.244, 0.081, 19.783], [5.241, 7.404, 24.146], [2.656, 5.654, 23.059], [9.345, 9.16, 24.583], [9.401, 3.904, 20.518], [1.283, 5.661, 24.531], [7.908, 2.16, 23.062], [3.422, 7.629, 18.892], [6.623, 2.231, 17.384], [5.353, 2.451, 20.153], [1.683, 3.204, 15.211], [6.234, 7.768, 19.711], [8.543, 7.272, 18.881], [1.515, 9.102, 17.033], [8.319, 5.694, 20.996], [9.345, 2.159, 24.59], [6.532, 5.658, 24.523], [1.284, 2.156, 24.534], [3.773, 3.905, 22.774], [2.67, 3.902, 19.114], [3.066, 9.971, 12.576], [6.026, 8.316, 14.814], [3.229, 1.915, 15.453], [3.864, 0.043, 15.99], [6.934, 2.349, 15.566], [6.354, 6.108, 17.25], [5.637, 9.873, 15.738], [10.262, 9.159, 15.998], [4.679, 7.973, 11.874], [6.93, 6.101, 13.137], [4.717, 2.801, 15.808], [5.348, 6.854, 15.963], [10.692, 5.29, 19.943], [10.658, 2.424, 16.241], [10.082, 4.415, 16.004], [3.915, 7.902, 16.347], [2.103, 1.703, 17.072], [0.932, 5.505, 15.481], [6.51, 0.702, 14.868], [10.123, 7.265, 12.499], [3.253, 9.162, 17.521], [10.527, 2.665, 18.054], [6.002, 9.37, 17.431], [2.981, 2.021, 20.916], [8.829, 9.127, 20.856]]}, "run_times": ["melt and quench of 2 cells with the learned potential PET-MAD, 64 runs (170 atoms): 2,412 to 5,219 s each on 4 vCPUs (AMD EPYC, Intel Xeon).", "r²SCAN relaxation, 128 runs (170 atoms): 120 to 754 s each on 16 vCPUs (AMD EPYC, Intel Xeon).", "HSE06 single point, 4 runs (170 atoms): 473 to 785 s each on 16 vCPUs (AMD EPYC, Intel Xeon)."]}